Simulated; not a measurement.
{"formula": "BiAsO4", "space_group": "P2_1/c", "property": "point defect", "of": {"defect": "Cl on O's site", "site": ["O", "4e", 0.1629, 0.5035, 0.2372]}, "method": {"name": "HSE06 supercell at one k-point, with the atoms held where r²SCAN left them after a search in PBEsol, and corrected for its size", "program": "VASP 6.6.1, with our DFT code for the band gap and the permittivities, and pydefect 0.10.1 for the correction"}, "notes": ["Only the nearest neighbours are listed, so longer bonds may be left out.", "In such a compound of Bi, HSE06's gap may be too wide as well as too narrow, and the levels' depths err with it.", "The remaining notes are on the crystal's structure and ground state.", "With spin–orbit coupling a gap in r²SCAN is usually too narrow, so it needn't be nearer the real one than the gap without."], "caution": "Some of these results are doubtful; see the notes after them.", "structure": {"cell": {"a": 6.744, "b": 7.206, "c": 8.301, "beta": 126.66}, "sites": [["Bi", "4e", 0.1971, 0.1323, 0.2824], ["As", "4e", 0.3137, 0.6636, 0.202], ["O", "4e", 0.1347, 0.6433, 0.6124], ["O", "4e", 0.1629, 0.5035, 0.2372], ["O", "4e", 0.3599, 0.6018, 0.0267], ["O", "4e", 0.3878, 0.2076, 0.1084]], "relaxed_in": "r²SCAN", "starting_structure": "a measured one from the Crystallography Open Database"}, "values": {"host_band_gap_eV": 4.82, "stable_charges": [1, -1], "transition_levels": [{"charges": "+1/-1", "above_valence_band_eV": 3.24, "below_conduction_band_eV": 1.58}]}, "ground_state": {"method": "r²SCAN", "program": "our DFT code", "energy_above_hull_meV_per_atom": 0, "magnetic_order": "none"}, "notes_on_the_results": {"notes": ["Charges from +1 to −1 were calculated, in a supercell of 72 atoms whose images lie 9.9 Å apart. There, at one mean-value k-point, away from Γ, VASP relaxed 13 defect structures with PBEsol, and then, with r²SCAN, the best at each charge that the defect held. A relaxation stops, often at its first step in the second functional, once it is predicted to gain under 4 meV more in the first or 8 meV in the second, and that gain is counted. One that runs out of steps may have up to 50 meV left. The size correction (after Kumagai and Oba) uses a static permittivity of 23 to 73 by axis. Of three sites it is on the one that is lowest at a charge of +1, by 0.34 and 0.42 eV in PBEsol. Its other charges were started only there, and on another site its levels may differ. Of the four sites that O has, only three were calculated.", "VASP then ran HSE06 on three of the defect's structures and on the perfect cell, with the atoms held. Those are the states that were stable in r²SCAN or might become so, and the hybrid hasn't tested any other charge. The valence-band top is the perfect cell's highest level, moved by r²SCAN's step from its k-point to the true top, and the gap of 4.8 eV is HSE06's by our DFT code. These values leave out spin–orbit coupling, which narrows the ground state's gap by 0.48 eV.", "As the Fermi level rises through the gap, the defect's charge goes from +1 to −1. (+1/−1) lies 3.24 eV above the valence-band top and 1.58 eV below the conduction-band bottom. It takes more than one electron at once (negative U), and there the charge 0 lies 0.59 eV higher.", "Counting from the valence-band top, the study from r²SCAN's energies, in the same gap, has (+1/−1) at 3.16 eV.", "At a charge of +1, it has 1 As at 2.13 Å, where O had 1 As at 1.67 Å, and lies 0.6 Å off the site. At a charge of −1, it has 2 Bi at 2.69 Å, 7 O at 2.82 to 3.21 Å and 1 As at 3.20 Å, where O had 1 As at 1.67 Å, 2 Bi at 2.51 to 2.69 Å and 7 O at 2.71 to 3.15 Å, and one As atom has moved 1.5 Å away from the defect's site.", "Another form of this crystal is 1 meV per atom lower, so this one may be unstable to a distortion that this supercell can't hold.", "The remaining notes are on the crystal's structure and ground state.", "Without spin–orbit coupling, a wide gap in r²SCAN of an oxide of Bi is typically within about 10% of the measured edge of absorption."], "on_the_method": {"known_error": "Twenty donors' levels were 0.13 eV from measured ones on average, but the eight deeper than 0.1 eV were 0.3 off and the worst 1.2."}}, "run_times": {"this_property": ["Our DFT code, r²SCAN single point (24 atoms, 36 k-points): 14 s on 4 vCPUs (AMD EPYC).", "Our DFT code, HSE06 single point with band energies (24 atoms, 20 k-points, bands at 5 k-points): 2.2 min on 16 vCPUs (AMD EPYC).", "Our DFT code, r²SCAN single point with band energies (24 atoms, 60 k-points, bands at 4 k-points): 23 s on 4 vCPUs (AMD EPYC).", "Our DFT code, r²SCAN DFPT Γ-point phonons, permittivity and Born charges with their ground state (24 atoms, 36 k-points, further k-points of its own for the field's response): 76 s on 16 vCPUs (AMD EPYC).", "pydefect, finite-size charge corrections, 14 runs: 2 to 3 s each on 4 vCPUs, summing to 33 s.", "Its runs, timed or not, include those on the perfect crystal, and the semilocal search for the defect's structures."]}}